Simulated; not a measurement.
{"formula": "K2Hg7", "space_group": "P-3m1", "property": "orbital make-up of the electronic states", "method": {"name": "r²SCAN, with Löwdin's projections of the states", "program": "our DFT code", "known_error": "In our tests on 61 crystals, our DFT code and VASP agreed within 0.05 eV on a centre and 1 point on a share nine times in ten, but another choice of orbitals often changes a share by 10 to 60% of itself, and typically moves a centre by 0.1 eV, or by 0.3 for an early metal's d and 0.7 for a metal's p."}, "notes": ["Our DFT code projects the states on free atoms' orbitals, made orthogonal by Löwdin's method, and our own script averages over energy, so counts and shares are approximate.", "A shell's centre is the mean energy of the middle 80% of its filled states, over all its element's atoms, and its marks are the means around their 10% and 90% points. Its count includes its share of the bonds, so a formally empty shell has one too.", "Energies are from the Fermi level, and states are counted down to −17 eV. A shell may have gaps between its marks, so its centre is a mean and needn't be a level. Weight in a distant band can pull a mark far out, and the centre too.", "Densities of states are of both spins, and are converged to about 5%, except beside narrow peaks and in dips. Those at the Fermi level are averaged over about 0.1 eV, so beside a steep edge they take in its tail.", "The empty d shell of K isn't projected on, though those of Ca, Sr and Ba are. So the other atoms' figures take in part of that weight, and can read up to about a fifth higher than they would beside one of those three.", "These states are calculated without spin–orbit coupling, which would split Hg 5d."], "caution": "Some of these results are doubtful; see the notes after them.", "structure": {"cell": {"a": 6.967, "c": 6.304}, "sites": [["K", "2d", "1/3", "2/3", 0.1628], ["Hg", "1a", 0, 0, 0], ["Hg", "6i", 0.1822, 0.8178, 0.6693]], "relaxed_in": "r²SCAN", "starting_structure": "a calculated one from the Materials Project"}, "values": {"filled_shells": {"K 3p": {"electrons_per_atom": 6.0, "centre_eV": -15.38, "lower_mark_eV": -15.4, "upper_mark_eV": -15.3}, "Hg 5d": {"electrons_per_atom": 10.0, "centre_eV": -7.43, "lower_mark_eV": -8.1, "upper_mark_eV": -6.7}}, "states_at_the_fermi_level_per_eV_per_atom": 0.32, "mean_states_per_eV_per_atom_in_ranges_from_the_fermi_level": {"−1.5 to 0 eV": 0.24, "−0.3 to 0 eV": 0.33, "0 to 0.3 eV": 0.32, "0 to 1.5 eV": 0.44}, "shares_at_the_fermi_level_percent": {"Hg 5d": 1, "the rest": 99}, "states_at_the_fermi_level_per_eV_per_atom_of_its_element": {"Hg 5d": 0.005}}, "ground_state": {"method": "r²SCAN", "program": "our DFT code", "energy_above_hull_meV_per_atom": 0, "magnetic_order": "none"}, "notes_on_the_results": {"notes": ["Within 1.5 eV of the Fermi level the density of states, per eV and atom and averaged over about 0.1 eV, is highest (0.56) at the upper end of that range. Within 1.5 eV of the Fermi level it is lowest (0.15) at −0.95 eV.", "The rest of the states lies in shells that aren't named, such as most elements' outer s, or in no orbital, as between the atoms. At the Fermi level it is so large that the named shells are a poor description. Most metals' empty p shells aren't projected on, so their neighbours' counts and shares take in part of that weight."]}, "run_times": {"this_property": ["Our DFT code, r²SCAN single point with density of states (9 atoms, 6×6×6 k-mesh, 11×11×11 k-mesh for the density of states): 19 s on 16 vCPUs (AMD EPYC)."]}}